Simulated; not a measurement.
{"formula": "RuIn3", "space_group": "P4_2/mnm", "property": "dielectric response", "method": {"name": "r²SCAN perturbation theory, at 0 K", "program": "dft", "known_error": "In our tests against measurements, in r²SCAN, electronic permittivities over 5, in transition metals' compounds, were typically 16% too high (12 crystals), and static ones from 20 to 40 were 16% off (20, mostly measured at room temperature)."}, "notes": ["In our tests on crystals that have gaps under 1.5 eV and no Pb or Bi, the electronic permittivity was up to 40% off.", "The indices and the reflectance, at normal incidence, hold well below the gap and above the vibrations, and the polarisability is by Clausius and Mossotti's relation. A single permittivity is a mean over directions, and the single index and the reflectance follow from the mean electronic permittivity. The principal indices are listed lowest first, and the birefringence is their spread.", "Tensors have x along a and y in the plane of a and b, and a Born tensor is that of the atom at its site's listed position, with a row for each direction of the field. An element's sites are numbered in the structure's order.", "The listed frequencies are harmonic, at Γ and transverse, with each degenerate set given once. Stability away from Γ wasn't calculated.", "The remaining notes are on the crystal's structure and ground state.", "In an intermetallic compound, boride, carbide or silicide of a transition metal, the gap in r²SCAN can be too wide as well as too narrow."], "values": {"static_permittivity": 36.1, "electronic_permittivity": 21.8, "ionic_permittivity": 14.3, "refractive_index": 4.66, "principal_refractive_indices": [4.661, 4.667, 4.667], "birefringence": 0.006, "reflectance_below_the_gap": 0.419, "electronic_polarisability_Å3_per_formula_unit": 18.8, "static_permittivity_tensor": [[34.6, 0, 0], [0, 34.6, 0], [0, 0, 39.0]], "electronic_permittivity_tensor": [[21.8, 0, 0], [0, 21.8, 0], [0, 0, 21.7]], "born_charges_e": [{"site": "Ru", "mean": -7.32, "tensor": [[-7.43, -1.43, 0], [-1.43, -7.43, 0], [0, 0, -7.11]]}, {"site": "In1", "mean": 2.82, "tensor": [[2.19, -1.0, 0], [-0.53, 3.5, 0], [0, 0, 2.78]]}, {"site": "In2", "mean": 2.25, "tensor": [[2.29, 0.03, 0.81], [0.03, 2.29, 0.81], [0.77, 0.77, 2.17]]}], "infrared_active_frequencies_cm-1": [56, 81, 86, 117, 119, 122, 150, 172, 211, 222, 246], "permittivity_that_each_adds": [0.53, 3.18, 0.16, 0.47, 0.72, 1.07, 1.31, 2.1, 1.25, 1.85, 1.67], "other_optical_frequencies_cm-1": [48, 63, 66, 79, 90, 93, 103, 103, 107, 108, 118, 123, 129, 135, 168, 187, 189, 191, 199, 201, 225, 234], "highest_polar_longitudinal_frequency_cm-1": 266}, "structure": {"cell": {"a": 7.022, "c": 7.298}, "sites": [["Ru", "4f", 0.156, 0.156, 0], ["In", "4c", 0, 0.5, 0], ["In", "8j", 0.3448, 0.3448, 0.2636]], "relaxed_in": "r²SCAN", "starting_structure": "a calculated one from the Materials Project"}, "ground_state": {"method": "r²SCAN", "program": "dft", "energy_above_hull_meV_per_atom": 0, "magnetic_order": "none"}, "notes_on_the_results": {"notes": ["Of the 14.3 that the ions add to the mean permittivity, 3.18 comes from the vibration at 81 cm⁻¹ (kinetic energy 89% In and 11% Ru), 2.10 from that at 172 cm⁻¹ (74% In and 26% Ru) and 1.85 from that at 222 cm⁻¹ (50% Ru and 50% In). The lowest vibration that adds 0.1 or more is at 56 cm⁻¹ (100% In), and adds 0.53. The polar vibrations' mean frequency, weighted by what each adds and taken over inverse squares, is 116 cm⁻¹.", "The lowest optical vibration's kinetic energy is 100% In, and the highest one's 55% Ru and 45% In.", "The structure's symmetry forbids piezoelectricity.", "The remaining notes are on the crystal's structure and ground state.", "The crystal's relaxation began in space group P-4n2 with 16 atoms in the primitive cell, and ended within 0.03 Å of the higher symmetry of space group P4_2/mnm."]}, "run_times": {"this_property": ["r²SCAN DFPT Γ-point phonons, permittivity and Born charges with their ground state (16 atoms, 108 k-points, 800-point k-mesh for the field's response in a reduced basis): 33 min on 16 vCPUs (Intel Xeon)."]}}